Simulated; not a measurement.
{"formula": "CaAl4O7", "space_group": "Pmn2_1", "property": "elastic stiffness", "method": {"name": "r²SCAN, from the stresses under strains of about 1% with the atoms relaxed, at 0 K", "program": "dft", "known_error": "In our tests of r²SCAN on semiconductors and insulators without moments, the bulk modulus was typically 6% from the measured one (167 crystals), and the shear modulus 4%, mostly too high (57)."}, "notes": ["The constants are the independent ones, in Voigt's notation, with x along a and y in the plane of a and b.", "The remaining notes are on the crystal's structure and ground state.", "The gap in r²SCAN is typically 20 to 30% too narrow, by our tests."], "structure": {"cell": {"a": 12.684, "b": 5.12, "c": 4.906}, "sites": [["Ca", "2a", 0, 0.1583, 0], ["Al", "4b", 0.1191, 0.6723, 0.3609], ["Al", "4b", 0.2487, 0.1747, 0.3476], ["O", "2a", 0, 0.7952, 0.2428], ["O", "4b", 0.1323, 0.3427, 0.2716], ["O", "4b", 0.1339, 0.7286, 0.706], ["O", "4b", 0.2233, 0.8588, 0.2026]], "relaxed_in": "r²SCAN", "starting_structure": "a calculated one from the Alexandria database"}, "values": {"bulk_modulus_GPa": null, "shear_modulus_GPa": null, "young_modulus_GPa": null, "poisson_ratio": null, "elastically_stable": false, "elastic_constants_GPa": {"C11": 120, "C12": 23.6, "C13": 5.2, "C22": 103, "C23": 1.4, "C33": 99.1, "C44": -3.6, "C55": 9.4, "C66": 16.4}, "density_g_per_cm3": 2.71}, "measured": ["Measured on CaAl4O7 (C2/c): density 2.91 g/cm³ (printed as relative density).", "Measured on CaAl4O7 (C2/c): density 2.9 g/cm³.", "Measured on CaAl4O7 (monoclinic, C2/c): density 2.92 g/cm³."], "ground_state": {"method": "r²SCAN", "program": "dft", "energy_above_hull_meV_per_atom": 113, "magnetic_order": "none"}, "notes_on_the_results": {"notes": ["The crystal is mechanically unstable, and has no moduli: the strain ε₄ lowers its energy.", "The remaining notes are on the crystal's structure and ground state.", "Another structure of this formula, a measured one (COD 3500014) in space group C2/c, lies 110 meV per atom below the crystal."]}, "run_times": {"this_property": ["r²SCAN relaxation in a fixed cell for the elastic constants, 7 runs (24 atoms, 60 k-points): from 10 s (2 steps) to 22 s (5 steps) on 16 vCPUs (AMD EPYC), summing to 2.1 min."]}}